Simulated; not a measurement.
{"formula": "ZrTi2C3", "space_group": "P-3m1", "property": "Bader charges", "method": {"name": "r²SCAN, with Bader's analysis of the density", "program": "our DFT code", "known_error": "In our tests on over 100 crystals, our DFT code's and VASP's mean charges of an element differed by 0.01 e in the median, and by about 0.3 e at most, in perchlorates, where our DFT code's match a calculation with all the electrons."}, "notes": ["Sites are numbered by element in the order of the structure's list, and are given only where an element's atoms differ by 0.05 e or more.", "A Bader charge is not an oxidation state: in a salt it's usually smaller, and in an alloy it also counts how the atoms share the space.", "Our own script averages the atoms' charges, and gives any maximum of the density on a bond between two like atoms of a non-metal or metalloid to those atoms.", "Electrons between the atoms, as in an electride, count as an atom's unless the density has a maximum there."], "structure": {"cell": {"a": 3.162, "c": 7.71}, "sites": [["Zr", "1a", 0, 0, 0], ["Ti", "2d", "1/3", "2/3", 0.3407], ["C", "1b", 0, 0, 0.5], ["C", "2d", "1/3", "2/3", 0.8186]], "relaxed_in": "r²SCAN", "starting_structure": "a calculated one from the Open Quantum Materials Database"}, "values": {"mean_charges_e": {"Zr": 1.95, "Ti": 1.8, "C": -1.85}, "charges_of_unlike_sites_e": {"C1": -1.8, "C2": -1.88}, "mean_basin_volumes_Å3": {"Zr": 11.0, "Ti": 8.1, "C": 13.2}}, "ground_state": {"method": "r²SCAN", "program": "our DFT code", "energy_above_hull_meV_per_atom": 61, "magnetic_order": "none"}, "run_times": {"this_property": ["Our DFT code, r²SCAN single point with Bader charges (6 atoms, 1,701 k-points): 12 s on 4 vCPUs (AMD EPYC)."]}}